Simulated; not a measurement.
{"formula": "Sr2TiSnO6", "space_group": "C2/m", "property": "dielectric response", "method": {"name": "r²SCAN perturbation theory, at 0 K", "program": "dft", "known_error": "In our tests against measurements, in r²SCAN, electronic permittivities under 5, in transition metals' compounds, were typically 10% off (4 crystals), and static ones from 20 to 40 were 16% off (20, mostly measured at room temperature)."}, "notes": ["The indices and the reflectance, at normal incidence, hold well below the gap and above the vibrations, and the polarisability is by Clausius and Mossotti's relation. A single permittivity is a mean over directions, and the single index and the reflectance follow from the mean electronic permittivity. The principal indices are listed lowest first, and the birefringence is their spread.", "Tensors have x along a and y in the plane of a and b, and a Born tensor is that of the atom at its site's listed position, with a row for each direction of the field. An element's sites are numbered in the structure's order.", "The listed frequencies are harmonic, at Γ and transverse, with each degenerate set given once. Stability away from Γ wasn't calculated.", "The values leave out spin–orbit coupling.", "The remaining notes are on the crystal's structure and ground state.", "In a wide-gap oxide of Ti, V, Nb, Ta, Mo or W, the gap in r²SCAN is typically 0 to 15% below the measured edge of absorption, by our tests."], "caution": "Some of these results are doubtful; see the notes after them.", "values": {"static_permittivity": 29.1, "electronic_permittivity": 4.54, "ionic_permittivity": 24.6, "refractive_index": 2.13, "principal_refractive_indices": [2.126, 2.128, 2.138], "birefringence": 0.012, "reflectance_below_the_gap": 0.13, "electronic_polarisability_Å3_per_formula_unit": 16.3, "static_permittivity_tensor": [[28.8, 0, 1.7], [0, 33.3, 0], [1.7, 0, 25.2]], "electronic_permittivity_tensor": [[4.54, 0, -0.02], [0, 4.52, 0], [-0.02, 0, 4.56]], "born_charges_e": [{"site": "Sr", "mean": 2.52, "tensor": [[2.51, 0, -0.02], [0, 2.5, 0], [-0.08, 0, 2.54]]}, {"site": "Ti", "mean": 5.93, "tensor": [[5.98, 0, 0.27], [0, 5.89, 0], [-0.32, 0, 5.92]]}, {"site": "Sn", "mean": 5.04, "tensor": [[5.02, 0, -0.35], [0, 5.02, 0], [0.34, 0, 5.08]]}, {"site": "O1", "mean": -2.67, "tensor": [[-3.23, 0, -1.13], [0, -1.84, 0], [-1.1, 0, -2.93]]}, {"site": "O2", "mean": -2.67, "tensor": [[-2.39, -0.74, 0.6], [-0.79, -3.06, 0.88], [0.59, 0.88, -2.55]]}], "infrared_active_frequencies_cm-1": [131, 142, 163, 227, 240, 243, 261, 273, 302, 354, 357, 358, 586, 592, 604], "permittivity_that_each_adds": [4.64, 3.17, 1.38, 1.89, 0.88, 3.95, 4.27, 1.29, 0.45, 0.36, 0.45, 0.39, 0.51, 0.48, 0.44], "other_optical_frequencies_cm-1": [50, 59, 133, 137, 142, 187, 402, 413, 421, 515, 518, 804], "highest_polar_longitudinal_frequency_cm-1": 762}, "structure": {"cell": {"a": 9.726, "b": 5.62, "c": 5.651, "beta": 125.44}, "sites": [["Sr", "4i", 0.2502, 0, 0.7534], ["Ti", "2a", 0, 0, 0], ["Sn", "2d", 0, 0.5, 0.5], ["O", "4i", 0.2442, 0, 0.2974], ["O", "8j", 0.0279, 0.2447, 0.7839]], "relaxed_in": "r²SCAN", "starting_structure": "a calculated one from the Alexandria database"}, "ground_state": {"method": "r²SCAN", "program": "dft", "energy_above_hull_meV_per_atom": 8, "magnetic_order": "none"}, "notes_on_the_results": {"notes": ["The k-mesh may be coarse for the vibrations. It wasn't refined further, since a small error in their forces would change the static permittivity by under 4%.", "Of the 24.6 that the ions add to the mean permittivity, 4.64 comes from the vibration at 131 cm⁻¹ (kinetic energy 56% Sr, 30% O and 11% Sn), 4.27 from that at 261 cm⁻¹ (62% O, 28% Sn and 10% Ti) and 3.95 from that at 243 cm⁻¹ (60% O and 29% Sn). The polar vibrations' mean frequency, weighted by what each adds and taken over inverse squares, is 188 cm⁻¹.", "The lowest optical vibration's kinetic energy is 100% O, and the highest one's 100% O.", "The structure's symmetry forbids piezoelectricity."]}, "run_times": {"this_property": ["r²SCAN DFPT Γ-point phonons, permittivity and Born charges with their ground state (10 atoms, 4×4×4 k-mesh, further k-points of its own for the field's response): 19 s on 16 vCPUs (AMD EPYC)."]}}